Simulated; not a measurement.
{"formula": "AgCdInS3", "space_group": "Cm", "property": "lattice thermal conductivity", "of": {"temperature_K": 600}, "method": {"name": "the phonons' Boltzmann equation with three-phonon, four-phonon and isotope scattering, and wave-like tunnelling between branches, on forces from r²SCAN+rVV10", "program": "The DFT code, phono3py 4.13 and FourPhonon 1.3, with our own scripts for the force constants", "known_error": "In our tests near 300 K, some in PBEsol, crystals that were too anharmonic for this method or had imaginary modes came out at 0.3 to 4 times the measured value."}, "notes": ["The crystal is taken as perfectly ordered, and any mixing of its elements on one kind of site, as in a solid solution, would usually lower the conductivity, and greatly if their masses differ widely.", "An element's sites are numbered in the order in which the structure lists them.", "Wavevectors q are in the reciprocal axes of the conventional cell.", "The remaining notes are on the crystal's structure and ground state.", "r²SCAN+rVV10 puts Cu's and Ag's filled d levels too high, so such a compound's gap is typically 0.6 to 1.1 eV too narrow, and can close."], "caution": "Some of these results are doubtful; see the notes after them.", "structure": {"cell": {"a": 13.647, "b": 4.076, "c": 5.87, "beta": 115.59}, "sites": [["Ag", "2a", 0, 0, 0], ["Cd", "2a", 0.3358, 0, 0.3373], ["In", "2a", 0.6627, 0, 0.6511], ["S", "2a", 0.167, 0, 0.9073], ["S", "2a", 0.5004, 0, 0.2547], ["S", "2a", 0.829, 0, 0.5848]], "relaxed_in": "r²SCAN+rVV10", "starting_structure": "a calculated one, made by putting other elements into a structure from the Materials Project or the Crystallography Open Database and relaxing it with the learned potential PET-OMat"}, "values": {"conductivity_W_per_m_K": null}, "ground_state": {"method": "r²SCAN+rVV10", "program": "dft", "energy_above_hull_meV_per_atom": 20, "magnetic_order": "none"}, "notes_on_the_results": {"notes": ["The conductivity isn't settled, since in displacements as large as thermal motion's at 600 K the cubic forces are 32.5% of the harmonic ones, and we trust force constants of the lattice at rest only up to 30%. The fitted force constants give no imaginary phonon.", "Its phonons' widths are on average 10.5% of their frequencies, where we trust this perturbation theory only up to 8%. Without four-phonon scattering, whose calculated rates are unsure once they are so high, the mean width would be 3.8%. The solution itself came to 0.52 W/(m K), as a mean over directions. That and the figures below may be far off, and count as no values. In our tests, crystals that were too anharmonic mostly came out at 0.4 to 0.9 times their measured conductivities, but CuI at 4 times. The force constants were fitted to the forces in 244 randomly displaced supercells, with Born charges found by perturbation theory with r²SCAN.", "By direction, the solution came to 0.46 W/(m K) along a, 0.68 along b and 0.43 along c, and its principal values are 0.41, 0.47 and 0.68. The lowest lies 9° from the normal to a and b.", "The heat capacity is 1.65 MJ/(m³ K). In displacements as large as classical thermal motion's, the cubic forces are 32% of the harmonic ones. The strongest bonds set that figure, which says little of a loosely held atom. Over all the modes, most of which carry little heat, the phonons' widths are on average 10.5% of their frequencies, and would be 3.8% without four-phonon scattering. Four-phonon collisions make 53% of the scattering of those that carry the heat.", "Half of the heat is carried by phonons below 39 cm⁻¹, and nine tenths below 111, in a spectrum that reaches 355 and whose widest gap runs from 139 to 205. Half is carried by free paths of over 2.7 nm, in modes that hold 1.8% of the heat capacity. Half is carried by phonons that are faster than 1.6 km/s, and half by those that live longer than 1.9 ps. These medians follow whichever modes still carry the heat, so more scattering can raise them.", "By frequency, in steps of 25 cm⁻¹ from zero, the shares of the heat are 38, 21, 19, 9, 7, 2, 0, 0 and 1%, with 5% above 225. By branch, counted from the lowest at each wavevector, the first 6 carry 18, 24, 8, 9, 6 and 10%, and the other 12 together 25%.", "These are the 8 modes with the largest shares of the heat on this mesh of 2,210 wavevectors, each with its number of equivalent wavevectors, its frequency, speed and lifetime, and their joint share: branch 2 at q = (0, 1/17, 0), ×2, 11 cm⁻¹, 2.3 km/s, 41 ps, 3.0%; branch 2 at q = (1/5, 0, 0), ×2, 12 cm⁻¹, 2.4 km/s, 36 ps, 2.9%; branch 1 at q = (3/65, 0, 1/13), ×2, 8 cm⁻¹, 2.4 km/s, 34 ps, 2.6%; branch 2 at q = (2/13, 1/17, −1/13), ×4, 13 cm⁻¹, 2.7 km/s, 11 ps, 1.9%; branch 2 at q = (2/13, 0, −1/13), ×2, 9 cm⁻¹, 1.9 km/s, 39 ps, 1.8%; branch 1 at q = (2/13, 0, −1/13), ×2, 9 cm⁻¹, 1.8 km/s, 38 ps, 1.6%; branch 1 at q = (0, 1/17, 0), ×2, 5 cm⁻¹, 1.2 km/s, 82 ps, 1.5%; branch 1 at q = (3/65, 1/17, 1/13), ×4, 9 cm⁻¹, 1.5 km/s, 28 ps, 1.4%. The modes nearest Γ also stand for the longer waves that the mesh misses, so their shares, and those of the lowest frequencies, depend on the mesh. The four-phonon rates are sampled at random, so the lifetime and share of a mode that is scattered mostly that way can be far off.", "It would be 134% higher without four-phonon scattering, the same with one isotope of each element, and 1% lower by relaxation times, which treat every collision as resisting the flow. The rise without four-phonon scattering is more than those collisions' share suggests, partly since it rests on modes with little other scattering, which are sampled coarsely. Tunnelling between modes gives 33% of it, or 0.17 W/(m K), which is left out of the shares of the heat above. Our own correction for the longest sound waves, which phono3py's mesh samples poorly, gives 7% of the conductivity. In grains of 100 nm, whose walls scatter every phonon, it is 0.47 W/(m K), or 90% as much. Of the heat in those grains, tunnelling aside, half is carried below 46 cm⁻¹ and nine tenths below 116, and the lowest three branches carry 44%. With the bulk crystal's tunnelling, the conductivity within such a grain is 0.42 W/(m K) along a, 0.63 along b and 0.38 along c. Tunnelling isn't calculated again for the mean values without four-phonon scattering, with one isotope of each element and in grains, but is held at 0.17 W/(m K).", "By the fitted force constants, the lowest optical mode at Γ is 28 cm⁻¹, moving the atoms mostly along b, with 57% of its kinetic energy on Ag, 23% on Cd and 14% on S; and the lowest mode of the waves that double the cell, at the zone-boundary point q = (1, 0, 0), is 19 cm⁻¹, moving the atoms mostly along b, with 63% of its kinetic energy on Ag, 17% on S (12% on S2) and 11% on Cd. Under 40 cm⁻¹ the fit can be off by tens of cm⁻¹, and can hide a weak instability.", "At 600 K its phonons are strongly damped. Heat then also shifts their frequencies, which is left out, and can change the value by a third or more.", "A separate calculation of its harmonic spectrum, by frozen waves, found no imaginary mode at its own wavevectors."]}, "run_times": {"this_property": ["Drawing of randomly displaced supercells: 1 s on 4 vCPUs (Intel Xeon).", "r²SCAN+rVV10 single point, 232 runs: from 6 s (18 atoms, 12 k-points) to 76 s (30 atoms, 32 k-points) on 4 vCPUs, summing to 70 min.", "r²SCAN+rVV10 single point (30 atoms, 32 k-points): 3 s on one H100 GPU.", "r²SCAN+rVV10 single point, 15 runs: from 5 s (24 atoms, 16 k-points) to 24 s (30 atoms, 12 k-points) on 16 vCPUs, summing to 2.1 min.", "r²SCAN DFPT permittivity and Born charges with their ground state (6 atoms, 243 k-points, further k-points of its own for the field's response): 4.7 min on 4 vCPUs (Intel Xeon Platinum 8488C).", "phono3py and FourPhonon, phonon Boltzmann transport with three-phonon scattering and randomly sampled four-phonon processes, after a fit of force constants to given forces (6 atoms, 2,210 three-phonon q-points): 5.0 min on 16 vCPUs (AMD EPYC).", "Together these used 6.9 vCPU-hours and 3 s of an H100."]}}